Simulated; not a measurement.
{"conductor": "NiAl (CsCl type)", "space_group": "Pm-3m (221)", "shape": "a free-standing (100) film with both faces ending in Al", "atoms_in_the_bare_cut's_repeat": "Al5Ni4", "cover_on_the_upper_face": "O", "nominal_thickness_nm_at_r²SCAN's_lattice": 1.29, "series": ["The (100) films of NiAl (CsCl type) with both faces ending in Al, with O on the upper face", "Covers on the 1.29 nm (100) film of NiAl (CsCl type) with both faces ending in Al"], "about": "The ballistic conductance counts the channels that are open along the current, with the atoms at rest. It's the most that this perfect periodic structure could pass, with ideal contacts, and isn't a resistivity: a real line conducts far less once it's longer than a mean free path, and roughness can scatter its surface's states most.", "method": "Plane-wave PAW DFT in VASP, in r²SCAN, PBEsol and RPBE, at 450 eV, with the datasets O, Al and Ni, about 13 Å of vacuum and no dipole correction. The structure is r²SCAN's, and in PBEsol and RPBE it's scaled evenly to that method's own bulk volume, without being relaxed again. The self-consistent run, which gives the work function, has a Gaussian smearing of 0.06 eV, and k-points that span 60 Å or more. In its fixed potential we took the bands and their slopes at 156 k-points in r²SCAN. Our own script then continued each level linearly across its cell of that mesh, found the chemical potential at 300 K, and averaged the number of open channels over the electrons' energies. The bulk's values are calculated likewise, along the same direction. The nominal thickness is that of a layer that holds the conductor's atoms at the bulk's mean volume for an atom. The adsorption energy is over the bare film and half of a molecule of O2, at 0 K and with no zero-point energy, so a negative one binds. 1 fΩ m² is 10⁻¹⁵ Ω m², and one quantum is 77.5 µS.", "structure_found_by": "It's a flat cut through the crystal. It keeps r²SCAN's bulk lattice along its plane, in the shortest repeat. PBEsol relaxed all its atoms, both as cut and from a shaken start with no symmetry. The shaken one ended no lower, to within 5 meV, so r²SCAN then relaxed the other. Longer repeats and other packings weren't searched, so it needn't be the lowest form, and a real film might reconstruct or break up. One O atom in each 2 of those repeats was then set on the upper face at 6 places in turn, and the whole film was shaken and relaxed in PBEsol. Those ended up to 0.00 eV apart, and r²SCAN relaxed the lowest, in any symmetry that it nearly had and that cost it no energy. Other coverages, other orders and starts beneath the face weren't tried. The cover has one atom in every 2 repeats of the bare film, or 6.1 per nm². It's perfectly ordered, so it changes the bands but scatters nothing. Its atoms lie 4.0 Å apart, in rows that are 4.0 Å apart and run at 45° to [010] and 0° to [011]. r²SCAN's relaxation has 0.1 eV of smearing, and k-points that span 40 Å or more. With those it also tried a start with parallel moments and one with mixed signs. No moment of 0.1 μB stayed that lowers the cell by 3 meV, so the final runs start with no spin.", "tests": "Our sums gave free electrons' exact conductance within 1% in one, two and three dimensions, but they can miscount at a node or a small gap, usually upwards, unless the mesh there is very fine. Several metals' bulk conductances are within about 1% of those that a second code, our DFT code, gave by another method, and CoSi's and CuAl2's within 3%. A finer mesh moved most tested bulks' by at most about 1%. In seven films, of Cu, Ru, Mo, NiAl, MoP, CoSi and NbAs, a cutoff of 600 eV, 5 Å more vacuum, denser k-points or a finer mesh for the bands moved r²SCAN's conductance by at most 1.1%, its excess energy by 0.4% and its work function by 0.03 eV (0.7%). ", "lab_check": "The conductance hasn't been checked against measurements. The work functions missed our check, on 24 clean faces of ten elements, in films of 1.5 nm or more, against Derry, Kern and Worth's recommended values (as arXiv:1902.07811 quotes them). On average r²SCAN's were 0.28 eV (5.9%) off, PBEsol's 0.20 eV (4.2%) and RPBE's 0.41 eV (8.7%), mostly too low, where our mark was 5%. Their changes between faces were 38 to 43% off, against a mark of 35%, though about 89% had the right sign.", "results": {"r²SCAN": {"ballistic_conductance_along": {"[010]": {"in_quanta_of_2e2_over_h_per_nm_of_width": 13.3, "per_area_of_the_cross_section_per_fOhm_m2": 0.802, "the_bulk's_per_fOhm_m2": 0.988, "over_the_bulk's": 0.812, "over_the_bare_film's": 0.866, "quanta_with_the_chemical_potential_shifted_by_eV": {"-0.2": 13.4, "-0.1": 13.9, "+0.1": 13.9, "+0.2": 14.2}, "conductivity_over_the_bulk's_if_all_states_had_one_lifetime": 0.631}, "[011]": {"in_quanta_of_2e2_over_h_per_nm_of_width": 13.5, "per_area_of_the_cross_section_per_fOhm_m2": 0.813, "the_bulk's_per_fOhm_m2": 1.03, "over_the_bulk's": 0.791, "over_the_bare_film's": 0.86, "quanta_with_the_chemical_potential_shifted_by_eV": {"-0.2": 13.6, "-0.1": 13.9, "+0.1": 14.0, "+0.2": 14.6}, "conductivity_over_the_bulk's_if_all_states_had_one_lifetime": 0.634}}, "density_of_states_at_the_chemical_potential_per_eV_and_atom_of_the_conductor": 0.419, "the_bulk's_density_of_states": 0.391, "mean_of_the_two_faces'_work_functions_eV": 4.69, "adsorption_energy_eV_per_atom": -3.96}, "PBEsol": {"lengths_scaled_by": 1.0003, "ballistic_conductance_along": {"[010]": {"in_quanta_of_2e2_over_h_per_nm_of_width": 13.7, "per_area_of_the_cross_section_per_fOhm_m2": 0.827, "the_bulk's_per_fOhm_m2": 0.995, "over_the_bulk's": 0.831, "over_the_bare_film's": 0.864, "quanta_with_the_chemical_potential_shifted_by_eV": {"-0.2": 13.7, "-0.1": 14.0, "+0.1": 14.2, "+0.2": 14.2}, "conductivity_over_the_bulk's_if_all_states_had_one_lifetime": 0.637}, "[011]": {"in_quanta_of_2e2_over_h_per_nm_of_width": 13.9, "per_area_of_the_cross_section_per_fOhm_m2": 0.838, "the_bulk's_per_fOhm_m2": 1.03, "over_the_bulk's": 0.812, "over_the_bare_film's": 0.863, "quanta_with_the_chemical_potential_shifted_by_eV": {"-0.2": 13.9, "-0.1": 14.1, "+0.1": 14.4, "+0.2": 14.8}, "conductivity_over_the_bulk's_if_all_states_had_one_lifetime": 0.636}}, "density_of_states_at_the_chemical_potential_per_eV_and_atom_of_the_conductor": 0.474, "the_bulk's_density_of_states": 0.401, "mean_of_the_two_faces'_work_functions_eV": 4.7, "adsorption_energy_eV_per_atom": -3.81}, "RPBE": {"lengths_scaled_by": 1.0186, "ballistic_conductance_along": {"[010]": {"in_quanta_of_2e2_over_h_per_nm_of_width": 13.8, "per_area_of_the_cross_section_per_fOhm_m2": 0.818, "the_bulk's_per_fOhm_m2": 0.966, "over_the_bulk's": 0.847, "over_the_bare_film's": 0.856, "quanta_with_the_chemical_potential_shifted_by_eV": {"-0.2": 13.5, "-0.1": 13.6, "+0.1": 14.4, "+0.2": 14.6}, "conductivity_over_the_bulk's_if_all_states_had_one_lifetime": 0.62}, "[011]": {"in_quanta_of_2e2_over_h_per_nm_of_width": 14.0, "per_area_of_the_cross_section_per_fOhm_m2": 0.825, "the_bulk's_per_fOhm_m2": 0.997, "over_the_bulk's": 0.828, "over_the_bare_film's": 0.857, "quanta_with_the_chemical_potential_shifted_by_eV": {"-0.2": 13.9, "-0.1": 13.7, "+0.1": 14.4, "+0.2": 14.9}, "conductivity_over_the_bulk's_if_all_states_had_one_lifetime": 0.636}}, "density_of_states_at_the_chemical_potential_per_eV_and_atom_of_the_conductor": 0.535, "the_bulk's_density_of_states": 0.425, "mean_of_the_two_faces'_work_functions_eV": 4.59, "adsorption_energy_eV_per_atom": -3.53}}, "agreement_on_the_conductance_per_area": {"[010]": {"range_across_methods_as_percent_of_their_mean": 3, "it_is": "below the bulk's in every method"}, "[011]": {"range_across_methods_as_percent_of_their_mean": 3, "it_is": "below the bulk's in every method"}}, "inside_the_film": {"about": "In r²SCAN. The shares of the conductance along [010] weigh each state by its projections on the atoms' spheres, which favour d orbitals.", "layers": 9, "spacings_of_the_top_layers_in_the_bulk_and_here_A": [[1.431, 1.437], [1.431, 1.437], [1.431, 1.424]], "the_cover": {"atoms_per_nm2": 6.1, "height_over_the_conductor's_highest_atom_A": 1.16, "bonds_within_1.25_times_its_shortest_A": {"Al": [1.76, 1.76]}, "percent_of_the_conductance": 2.5}, "percent_of_the_conductance_by_layer_from_the_top": [["Al2", 2.4], ["Ni2", 22.6], ["Al2", 2.1], ["Ni2", 23.9], ["Al2", 2.1], ["Ni2", 19.0], ["Al2", 1.9], ["Ni2", 20.3], ["Al2", 3.1]]}, "structure_in_r²SCAN": {"repeat_A": [[2.8616, 2.8616, 0.0], [-2.8616, 2.8616, 0.0]], "currents'_directions": {"[010]": [1.0, 0.0, 0.0], "[011]": [0.707, 0.707, 0.0]}, "atoms_A": [["Al", 1.45, 1.387, 7.512], ["Ni", 2.87, 2.829, 8.822], ["Al", 1.443, 1.387, 10.321], ["Ni", 2.87, 2.818, 11.763], ["Al", 1.432, 1.387, 13.19], ["Ni", 2.87, 2.799, 14.625], ["Al", 1.393, 1.387, 16.048], ["Ni", 2.87, 2.711, 17.486], ["Al", 1.336, 1.387, 18.923], ["Al", 1.429, 4.249, 7.512], ["Ni", 2.87, 5.668, 8.822], ["Al", 1.436, 4.249, 10.321], ["Ni", 2.87, 5.68, 11.763], ["Al", 1.448, 4.249, 13.19], ["Ni", 2.87, 5.698, 14.625], ["Al", 1.487, 4.249, 16.048], ["Ni", 2.87, 5.787, 17.486], ["Al", 1.544, 4.249, 18.923], ["O", 0.009, 1.387, 20.082]]}, "run_times": ["r²SCAN relaxation of a bulk crystal, in VASP, 4 runs (1 to 2 atoms): 11 to 28 s each on 16 vCPUs (AMD EPYC).", "r²SCAN bands of a bulk crystal, in VASP (2 atoms): 209 s on 16 vCPUs (AMD EPYC).", "PBEsol relaxation of a bulk crystal, in VASP, 4 runs (1 to 2 atoms): 6 to 8 s each on 16 vCPUs (AMD EPYC).", "PBEsol bands of a bulk crystal, in VASP (2 atoms): 84 s on 16 vCPUs (AMD EPYC).", "RPBE relaxation of a bulk crystal, in VASP, 4 runs (1 to 2 atoms): 6 to 10 s each on 16 vCPUs (AMD EPYC).", "RPBE bands of a bulk crystal, in VASP (2 atoms): 85 s on 16 vCPUs (AMD EPYC).", "PBEsol relaxation of a film, in VASP, 9 runs (9 to 19 atoms): 59 to 2,245 s each on 16 vCPUs (AMD EPYC, Intel Xeon).", "r²SCAN relaxation of a film, in VASP, 2 runs (9 to 19 atoms): 147 to 727 s each on 16 vCPUs (AMD EPYC).", "r²SCAN single point of a film, in VASP, 5 runs (9 to 19 atoms): 156 to 1,736 s each on 16 vCPUs (AMD EPYC, Intel Xeon).", "r²SCAN bands of a film, in VASP, 2 runs (9 to 19 atoms): 908 to 2,326 s each on 16 vCPUs (AMD EPYC, Intel Xeon).", "r²SCAN single point of a bulk crystal, in VASP, 2 runs (1 to 2 atoms): 20 to 59 s each on 16 vCPUs (AMD EPYC).", "PBEsol bands of a film, in VASP, 2 runs (9 to 19 atoms): 535 to 1,873 s each on 16 vCPUs (AMD EPYC, Intel Xeon).", "PBEsol single point of a bulk crystal, in VASP, 2 runs (1 to 2 atoms): 5 to 14 s each on 16 vCPUs (AMD EPYC).", "RPBE bands of a film, in VASP, 2 runs (9 to 19 atoms): 398 to 897 s each on 16 vCPUs (AMD EPYC, Intel Xeon).", "RPBE single point of a bulk crystal, in VASP, 2 runs (1 to 2 atoms): 26 to 37 s each on 16 vCPUs (AMD EPYC).", "PBEsol relaxation of a film, in VASP, which ended unfinished (19 atoms): 1,940 s on 16 vCPUs (AMD EPYC).", "r²SCAN relaxation of a molecule, in VASP, 2 runs (2 atoms): 24 to 63 s each on 16 vCPUs (AMD EPYC).", "r²SCAN single point of a molecule, in VASP (2 atoms): 34 s on 16 vCPUs (AMD EPYC).", "PBEsol single point of a film, in VASP (9 atoms): 58 s on 16 vCPUs (AMD EPYC).", "PBEsol relaxation of a molecule, in VASP, 2 runs (2 atoms): 14 to 30 s each on 16 vCPUs (AMD EPYC).", "PBEsol single point of a molecule, in VASP (2 atoms): 14 s on 16 vCPUs (AMD EPYC).", "RPBE single point of a film, in VASP (9 atoms): 66 s on 16 vCPUs (AMD EPYC).", "RPBE relaxation of a molecule, in VASP, 2 runs (2 atoms): 17 to 28 s each on 16 vCPUs (AMD EPYC).", "RPBE single point of a molecule, in VASP (2 atoms): 13 s on 16 vCPUs (AMD EPYC)."]}